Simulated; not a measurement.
{"formula": "SbO2", "space_group": "C2/c", "property": "large polarons", "method": {"name": "r²SCAN, by Fröhlich's model and Feynman's solution of it, from the band masses, the Born charges and the vibrations at Γ", "program": "dft", "known_error": "In our tests on six simple semiconductors and halides, the electrons' coupling lay within 20% of the value that follows from measurements in five (listed by Devreese, arXiv:cond-mat/0004497) and was half of it in CuCl (whose measured phonon we took from memory), and holes, edges of d or f bands and compounds of Pb, Bi or Po weren't tested."}, "notes": ["Spin–orbit coupling is left out. Where an edge is made of the levels of Sb, other than s levels, it can change that carrier's mass severalfold, and the other values change with the mass.", "Masses are in electron masses, at the polar phonons' energy from each band edge, and α is the Fröhlich coupling. The model leaves out short-range forces, which can trap a carrier whatever its α.", "Here k is in the reciprocal vectors of the cell that is given.", "The remaining notes are on the crystal's structure and ground state.", "The gap in r²SCAN is typically 20 to 30% too narrow, by our tests."], "values": {"electron_frohlich_coupling": 2.29, "electron_polaron_binding_meV": 144, "electron_polaron_mass_m_e": 1.4, "hole_frohlich_coupling": 3.24, "hole_polaron_binding_meV": 207, "hole_polaron_mass_m_e": 4.4, "mean_longitudinal_polar_phonon_meV": 61}, "structure": {"cell": {"a": 12.127, "b": 4.864, "c": 5.406, "beta": 104.21}, "sites": [["Sb", "4c", 0.25, 0.25, 0], ["Sb", "4e", 0, 0.2124, 0.25], ["O", "8f", 0.0938, 0.0876, 0.9657], ["O", "8f", 0.1924, 0.4483, 0.6761]], "relaxed_in": "r²SCAN", "starting_structure": "a measured one from the Crystallography Open Database"}, "ground_state": {"method": "r²SCAN", "program": "dft", "energy_above_hull_meV_per_atom": 0, "magnetic_order": "none"}, "notes_on_the_results": {"notes": ["ε∞ is 4.79 and ε₀ is 19.5, and 1/ε∞ − 1/ε₀, as a mean over directions, is 0.154. The longitudinal polar modes that screen most lie between 30 and 97 meV. One mean stands for them only roughly.", "Electrons, at a point near k = (0.63, 0, 0.03): the conductivity mass is 0.81, and α uses ⟨√m⟩² = 0.92. Summed over the polar modes, α is 2.29, and with a mean phonon of 61 meV the length √(ħ/2mω) is 8.2 Å. The polaron is bound by 144 meV, and its mass is 1.4. With the band's anisotropy, the coupling adds to the polaron's mass, to first order, as α = 2.72 would in a round band. By direction and band, the masses run from about 0.47 to 3.6 or more, so one mass stands for them only roughly.", "Holes, at a point near k = (0.22, 0.02, 0.11): the conductivity mass is 1.8, and α uses ⟨√m⟩² = 1.9. Summed over the polar modes, α is 3.24, and with a mean phonon of 61 meV the length √(ħ/2mω) is 5.7 Å. The polaron is bound by 207 meV, and its mass is 4.4. With the band's anisotropy, the coupling adds to the polaron's mass, to first order, as α = 4.16 would in a round band. By direction and band, the masses run from about 0.75 to 5.1 or more, so one mass stands for them only roughly. So heavy a carrier, with so short a length, may really be a small polaron, which this model doesn't describe. The band is no ellipsoid, and by a rough estimate its warping could change the polaron's mass by a tenth to a fifth.", "Each band within 0.12 eV of an edge is calculated out to 0.4 Å⁻¹ from it, and interpolated smoothly between the calculated directions. The conductivity mass is from the carriers' mean squared speed in those bands, by Boltzmann's weights. Their kT is set to two fifths of the phonons' energy, so that a parabolic band's current would be carried at that energy.", "For the coupling and the range of masses, a band is taken as a parabola in each direction, which understates α and the polaron's mass where it flattens further out. Where it doesn't reach the phonons' energy, the parabola is fitted where it comes nearest to that, and is rough. In the coupling, a split-off band counts by its Boltzmann factor at 300 K, or is left out if it's over 0.04 eV away and flat in some direction. A polaron's mass is the conductivity mass times the factor that Feynman's whole solution gives for the ellipsoid that best fits its band."]}, "run_times": {"this_property": ["r²SCAN DFPT Γ-point phonons, permittivity and Born charges with their ground state (12 atoms, 100 k-points, 100-point k-mesh for the density and further k-points of its own for the field's response): 26 s on 16 vCPUs (AMD EPYC).", "r²SCAN single point with band energies, 2 runs (12 atoms, 60 k-points): 9 s (bands at 197 k-points) and 11 s (bands at 393 k-points) on 16 vCPUs (AMD EPYC).", "r²SCAN single point with band energies, 2 runs (12 atoms, 60 k-points, bands at 1 k-point): 5 s each on 4 vCPUs (AMD EPYC).", "Together these used 13 vCPU-minutes."]}}